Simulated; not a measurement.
{"formula": "AlPTe4", "space_group": "P-42c", "property": "spin–orbit splittings at the band edges", "method": {"name": "r²SCAN with spin–orbit coupling", "program": "dft", "known_error": "In our tests on 11 semiconductors with no atom heavier than tellurium, r²SCAN's split-off energies were typically 5% under the measured ones (in Carrier and Wei, arXiv:cond-mat/0403409), while its gaps are usually too narrow, and its spin splittings have had only one test against measurement (Sakano et al., arXiv:1205.3005)."}, "notes": ["The bands, and so the gap, were made self-consistent with spin–orbit coupling, with no atom moved.", "Coordinates of k are in the reciprocal axes of the conventional cell.", "The remaining notes are on the crystal's structure and ground state.", "Without spin–orbit coupling, a narrow gap in r²SCAN+rVV10 of a compound of Sb, Te, Hg or Tl can be too wide as well as too narrow."], "caution": "The crystal's structure or ground state is in some doubt; see the notes after the results.", "structure": {"cell": {"a": 6.741, "c": 9.166}, "sites": [["Al", "2a", 0, 0, 0.25], ["P", "2b", 0.5, 0, 0.25], ["Te", "8n", 0.1922, 0.2603, 0.5922]], "relaxed_in": "r²SCAN+rVV10", "starting_structure": "a guess, made by putting other elements into another crystal's structure, and relaxing or resizing it with learned potentials"}, "values": {"r²SCAN_gap_without_the_coupling_eV": 0.68, "r²SCAN_gap_with_the_coupling_eV": 0.64, "valence_top_at": "near k = (0.04, 0, 0)", "conduction_bottom_at": "Γ", "valence_split_off_energy_eV": 0.26, "valence_spin_splitting_meV": 28, "valence_spin_splitting_coefficient_α_eV_Å": 0.37, "conduction_spin_splitting_meV": 0, "conduction_spin_splitting_coefficient_α_eV_Å": 0.13}, "ground_state": {"method": "r²SCAN+rVV10", "program": "dft", "energy_above_hull_meV_per_atom": 109, "magnetic_order": "none"}, "notes_on_the_results": {"notes": ["Without the coupling, the valence edge at Γ has three levels within 296 meV. With it, the second pair of levels there lies 263 meV lower than the first, and the third 461 meV lower. That fits one threefold level which the crystal field has split, with a split-off energy of 255 meV, though the levels' orbitals weren't examined.", "Without the coupling, the conduction edge isn't a threefold level that lies clear of the other bands, so it gets no split-off energy.", "Spins at the valence edge: the band's two branches lie 28 meV apart. The edge lies 0.039 Å⁻¹ from Γ, where time reversal makes them meet, and 8.6 meV higher than the band there. Near Γ they part by 2αk, with a linear coefficient α of 0.37 eV Å across [0 0 1] and next to nothing along it. The spins turn the opposite way to k as k goes round the point, in Dresselhaus's pattern. Their component along any one axis makes up at most 50% of their squared length, with each direction of k weighted by its splitting squared. Rashba's pattern makes up 0% of the spins' squared length, with the same weights.", "Spins at the conduction edge: the band's two branches lie within 1 meV of each other. Near Γ they part by 2αk, with a linear coefficient α of 0.13 eV Å across [0 0 1] and next to nothing along it. The spins turn the opposite way to k as k goes round the point, in Dresselhaus's pattern. Their component along any one axis makes up at most 50% of their squared length, with each direction of k weighted by its splitting squared. Rashba's pattern makes up 0% of the spins' squared length, with the same weights.", "The remaining notes are on the crystal's structure and ground state.", "Learned potentials relaxed some other structures of this formula and put them higher, and DFT didn't calculate them, so one may still be lower."]}, "run_times": {"this_property": ["r²SCAN single point, 2 runs (12 atoms): 13 s (36 k-points) and 16 s (96 k-points) on 4 vCPUs (AMD EPYC).", "r²SCAN single point with band energies (12 atoms, 64 k-points, bands at 39 k-points): 13 s on 16 vCPUs (AMD EPYC).", "r²SCAN single point with band energies (12 atoms, 64 k-points, bands at 3 k-points): 15 s on 4 vCPUs (AMD EPYC).", "r²SCAN+SOC single point with band energies (12 atoms, 36 k-points, with a search for the band edges over many further k-points): 52 s on 16 vCPUs (AMD EPYC).", "Together these used 20 vCPU-minutes."]}}